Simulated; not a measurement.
{"formula": "Tl2Pb2Te3", "space_group": "C2/m", "property": "refractive index and optical absorption", "method": {"name": "r²SCAN with spin–orbit coupling, by independent particles, with the shift that would give HSE06's gap without the coupling, and without excitons, local fields or phonons", "program": "dft", "known_error": "In our tests it missed 15 measured gaps of compounds of Tl, Pb or Bi by 0.4 eV on average, mostly too low, and eight refractive indices were 4% too high."}, "notes": ["Each transition is smeared by 0.1 eV, which limits how well an onset is placed.", "The remaining notes are on the crystal's structure and ground state.", "The ground state's two gaps alone don't show whether spin–orbit coupling has inverted the bands.", "Without spin–orbit coupling, the gap in r²SCAN+rVV10 of a compound of Pb, Bi or Po can be far wider than the real one, as it is in PbTe and Bi₂Te₃.", "With spin–orbit coupling a gap in r²SCAN+rVV10 is usually too narrow, unless the bands are inverted, so it needn't be nearer the real one than the gap without."], "structure": {"cell": {"a": 15.307, "b": 4.617, "c": 6.982, "beta": 91.23}, "sites": [["Tl", "4i", 0.1034, 0, 0.4173], ["Pb", "4i", 0.3651, 0, 0.1368], ["Te", "2a", 0, 0, 0], ["Te", "4i", 0.2765, 0, 0.7513]], "relaxed_in": "r²SCAN+rVV10", "starting_structure": "a calculated one from the Alexandria database"}, "values": {"refractive_index_at_long_wavelengths": 4.52, "electronic_permittivity": 20.4, "refractive_index_at_589_nm": 4.67, "refractive_index_at_589_nm_by_polarisation": {"at 30° from a": 4.82, "at 31° from c": 4.15, "along b": 5.06}, "birefringence_at_long_wavelengths": 0.656, "birefringence_at_589_nm": 0.91, "abbe_number": null, "onset_of_direct_absorption_at_1_per_μm_eV": 0.82, "onset_above_band_gap_eV": 0.39, "onset_of_direct_absorption_at_10_per_μm_eV": 1.21, "direct_absorption_at_589_nm_per_μm": 62, "efficiency_of_an_ideal_solar_cell_0.5_μm_thick_by_direct_absorption_percent": 9.4}, "ground_state": {"method": "r²SCAN+rVV10", "program": "dft", "energy_above_hull_meV_per_atom": 66, "magnetic_order": "none"}, "notes_on_the_results": {"notes": ["Every transition is moved up by 0.18 eV, which without the coupling would make the least direct gap 1.20 eV, as in HSE06. The coupling narrows r²SCAN's least direct gap by 0.53 eV, to 0.49 eV, which the shift makes 0.68 eV. It narrows r²SCAN's band gap by 0.44 eV, and the same change turns the 0.87 eV in HSE06 into 0.44 eV.", "Some polarisation reaches 1 per μm at 0.77 eV, and at 0.98 eV all of them do, a spread of 0.21 eV. The first polarisation lies along b and the last at 24° from c, 90° apart.", "Up to 8 eV, the mean ε₂, smoothed by 0.1 eV, has a peak of 27 at 2.5 eV.", "Light of 589 nm lies above the direct gap, so the index there is the real part of a complex one, which we haven't tested and which can change fast with the wavelength. The mean index doesn't rise from 656 nm to 486, where it is 5.09 and 3.92, so it has no Abbe number.", "Sunlight (AM1.5G) offers 66.8 mA/cm² above the band gap of 0.44 eV, of which a film 500 nm thick on a mirror, with no reflection at its front, absorbs 55.6 by direct transitions. With only the radiative loss of a perfect absorber with that gap, a film's efficiency would be 9.4%.", "Without the coupling, by the same functional and shift, absorption would reach 1 per μm at 1.46 eV, which is 0.59 eV above its band gap of 0.87 eV; the spread between polarisations would be 0.24 eV; at 589 nm the absorption would be 52 per μm and the index 5.80; a film's efficiency would be 17.6%."]}, "run_times": {"this_property": ["r²SCAN single point, 2 runs (7 atoms): 11 s (50 k-points) and 21 s (162 k-points) on 4 vCPUs (Intel Xeon).", "r²SCAN single point with band energies (7 atoms, 120 k-points, bands at 158 k-points): 10 s on 16 vCPUs (Intel Xeon).", "r²SCAN single point with band energies (7 atoms, 120 k-points, bands at 65 k-points): 30 s on 4 vCPUs (Intel Xeon).", "HSE06 single point with band energies (7 atoms, 72 k-points, bands at 7 k-points): 15 s on 16 vCPUs (AMD EPYC).", "r²SCAN+SOC single point with band energies (7 atoms, 72 k-points, with a search for the band edges over many further k-points): 14 s on 16 vCPUs (Intel Xeon).", "r²SCAN+SOC ground state and band symmetries (7 atoms, 144 k-points): 58 s on 16 vCPUs (Intel Xeon).", "r²SCAN+SOC single point with independent-particle optics (7 atoms, 225 k-points, 1,800-point k-mesh for the optics, 188 bands): 8.1 min on 16 vCPUs (Intel Xeon).", "r²SCAN single point with independent-particle optics (7 atoms, 225 k-points, 1,800-point k-mesh for the optics, 94 bands): 66 s on 16 vCPUs (Intel Xeon).", "r²SCAN single point with independent-particle optics (7 atoms, 144 k-points, 94 bands, k·p interpolation between the k-points): 1.7 min on 4 vCPUs (Intel Xeon).", "Together these used 3.1 vCPU-hours."]}}